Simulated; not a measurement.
{"formula": "Ti2RhIrAs2", "space_group": "Pm", "property": "point defect", "of": {"defect": "interstitial H"}, "method": {"name": "HSE06 supercell at one k-point, with the atoms held where r²SCAN left them after a search in PBEsol, and corrected for its size", "program": "VASP 6.6.1, with our DFT code for the band gap and the permittivities, and pydefect 0.10.1 for the correction", "known_error": "Hydrogen's levels were 0.09 eV from measured ones on average in eight semiconductors."}, "notes": ["Only its likeliest places were calculated, so a lower one may have been missed. Only the nearest neighbours are listed, so longer bonds may be left out.", "The remaining notes are on the crystal's structure and ground state.", "The gap in r²SCAN is typically 20 to 30% too narrow, by our tests."], "values": {"host_band_gap_eV": 1.73, "stable_charges": [1, -1], "transition_levels": [{"charges": "+1/-1", "above_valence_band_eV": 1.06, "below_conduction_band_eV": 0.66}]}, "structure": {"cell": {"a": 7.2, "b": 4.158, "c": 13.784, "beta": 100.03}, "sites": [["Ti", "1a", 0, 0, 0], ["Ti", "1a", 0.2481, 0, 0.7498], ["Ti", "1a", 0.4985, 0, 0.5006], ["Ti", "1a", 0.7496, 0, 0.2486], ["Ti", "1b", 0.0017, 0.5, 0.5008], ["Ti", "1b", 0.2491, 0.5, 0.2484], ["Ti", "1b", 0.4999, 0.5, 0.0008], ["Ti", "1b", 0.7517, 0.5, 0.751], ["Rh", "1a", 0.187, 0, 0.5628], ["Rh", "1a", 0.6875, 0, 0.0615], ["Rh", "1a", 0.9373, 0, 0.8132], ["Rh", "1b", 0.1865, 0.5, 0.0616], ["Ir", "1a", 0.4375, 0, 0.3124], ["Ir", "1b", 0.4377, 0.5, 0.813], ["Ir", "1b", 0.688, 0.5, 0.5627], ["Ir", "1b", 0.9373, 0.5, 0.3127], ["As", "1a", 0.1251, 0, 0.3755], ["As", "1a", 0.3745, 0, 0.1239], ["As", "1a", 0.6256, 0, 0.8752], ["As", "1a", 0.8759, 0, 0.6259], ["As", "1b", 0.1239, 0.5, 0.875], ["As", "1b", 0.374, 0.5, 0.625], ["As", "1b", 0.6247, 0.5, 0.375], ["As", "1b", 0.8744, 0.5, 0.1241]], "relaxed_in": "r²SCAN", "starting_structure": "a calculated one from the Open Quantum Materials Database"}, "ground_state": {"method": "r²SCAN", "program": "our DFT code", "energy_above_hull_meV_per_atom": 0, "magnetic_order": "none"}, "notes_on_the_results": {"notes": ["Charges from +1 to −1 were calculated, in a supercell of 96 atoms whose images lie 11.0 Å apart. There, at one mean-value k-point, away from Γ, VASP relaxed 14 defect structures with PBEsol, and then, with r²SCAN, the best at each charge that the defect held. A relaxation stops, often at its first step in the second functional, once it is predicted to gain under 4 meV more in the first or 8 meV in the second, and that gain is counted. One that runs out of steps may have up to 50 meV left. The size correction (after Kumagai and Oba) uses a static permittivity of 24.", "VASP then ran HSE06 on three of the defect's structures and on the perfect cell, with the atoms held. Those are the states that were stable in r²SCAN or might become so, and the hybrid hasn't tested any other charge. The valence-band top is the perfect cell's highest level, moved by r²SCAN's step from its k-point to the true top, and the gap of 1.7 eV is HSE06's by our DFT code. These values leave out spin–orbit coupling, which narrows the ground state's gap by 0.10 eV.", "As the Fermi level rises through the gap, the defect's charge goes from +1 to −1. (+1/−1) lies 1.06 eV above the valence-band top and 0.66 eV below the conduction-band bottom. It takes more than one electron at once (negative U), and there the charge 0 lies 0.61 eV higher.", "Counting from the valence-band top, the study from r²SCAN's energies, in the same gap, has (+1/−1) at 1.08 eV.", "At a charge of +1, it has 1 Ir at 1.63 Å. At a charge of −1, it has 1 Ti at 1.85 Å."]}, "run_times": {"this_property": ["Our DFT code, r²SCAN single point (24 atoms, 30 k-points): 29 s on 4 vCPUs (AMD EPYC).", "Our DFT code, HSE06 single point with band energies (24 atoms, 40 k-points, bands at 4 k-points): 4.5 min on 32 vCPUs (AMD EPYC).", "Our DFT code, r²SCAN single point with band energies (24 atoms, 48 k-points, bands at 4 k-points): 16 s on 16 vCPUs (AMD EPYC).", "Our DFT code, r²SCAN DFPT Γ-point phonons, permittivity and Born charges with their ground state (24 atoms, 70 k-points, further k-points of its own for the field's response): 5.5 min on 16 vCPUs (AMD EPYC).", "pydefect, finite-size charge corrections, 16 runs: 2 to 3 s each on 4 vCPUs, summing to 39 s.", "Its runs, timed or not, include those on the perfect crystal, and the semilocal search for the defect's structures."]}}